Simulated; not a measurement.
{"formula": "BaLa3Ru", "space_group": "C2/m", "property": "Bader charges", "method": {"name": "r²SCAN, with Bader's analysis of the density", "program": "our DFT code", "known_error": "In our tests on over 100 crystals, our DFT code's and VASP's mean charges of an element differed by 0.01 e in the median, and by about 0.3 e at most, in perchlorates, where our DFT code's match a calculation with all the electrons."}, "notes": ["Sites are numbered by element in the order of the structure's list, and are given only where an element's atoms differ by 0.05 e or more.", "A Bader charge is not an oxidation state: in a salt it's usually smaller, and in an alloy it also counts how the atoms share the space.", "Our own script averages the atoms' charges, and gives any maximum of the density on a bond between two like atoms of a non-metal or metalloid to those atoms.", "Electrons between the atoms, as in an electride, count as an atom's unless the density has a maximum there."], "values": {"mean_charges_e": {"Ba": 0.59, "La": 0.46, "Ru": -1.98}, "charges_of_unlike_sites_e": {"La1": 0.86, "La2": 0.46, "La3": 0.07}, "mean_basin_volumes_Å3": {"Ba": 42.0, "La": 40.2, "Ru": 34.1}}, "structure": {"cell": {"a": 24.174, "b": 5.888, "c": 5.689, "beta": 103.65}, "sites": [["Ba", "4i", 0.0713, 0, 0.3182], ["La", "4i", 0.1942, 0, 0.9441], ["La", "4i", 0.3102, 0, 0.5586], ["La", "4i", 0.4304, 0, 0.1818], ["Ru", "4i", 0.3251, 0, 0.0706]], "relaxed_in": "r²SCAN", "starting_structure": "a calculated one from the Alexandria database"}, "ground_state": {"method": "r²SCAN", "program": "our DFT code", "energy_above_hull_meV_per_atom": 77, "magnetic_order": "none", "kind_of_order_is_decided_in_this_method": false}, "notes_on_the_results": {"notes": ["The remaining notes are on the crystal's structure and ground state.", "The crystal's structure is within 0.1 Å of space group Imma."]}, "run_times": {"this_property": ["Our DFT code, r²SCAN single point with Bader charges (10 atoms, 243 k-points): 21 s on 16 vCPUs (Intel Xeon)."]}}